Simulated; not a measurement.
{"formula": "Pb2CdSnCl8", "space_group": "P2/m", "property": "relaxed structure and formation energy", "method": {"name": "r²SCAN+rVV10", "program": "dft"}, "notes": ["A learned potential took the relaxation's first steps, and DFT finished it. No distortion of lower symmetry was looked for, except any that an order of spins or orbitals brings, so the crystal may be unstable against one.", "The values with spin–orbit coupling rest on a further run, with no atom moved. All the others leave it out. In our tests on four compounds of Pb, formation energies lay 0.12 eV per atom below measured enthalpies on average without the coupling, and 0.03 below with it.", "The hull is built from a list of measured and predicted phases of these elements, in the same method. Most of those were relaxed by a learned potential and then loosely by DFT, which in a few left the potential's cell as it was.", "Without spin–orbit coupling, which lowers free atoms of Tl, Pb, Bi and Po, the cohesive energy is too high.", "A label such as Cl1 counts that element's sites, in the structure's order.", "The formation energy is relative to fcc Pb, hcp Cd, grey Sn and Cl₂ molecules.", "Our list of phases has no other structure of this formula, so none was compared.", "Without spin–orbit coupling, the gap in r²SCAN+rVV10 of a halide of Tl or Pb is typically about 10% too narrow.", "With spin–orbit coupling a gap in r²SCAN+rVV10 is usually too narrow, so it needn't be nearer the real one than the gap without."], "structure": {"cell": {"a": 6.349, "b": 8.446, "c": 6.558, "beta": 89.97}, "sites": [["Pb", "2i", 0, 0.2418, 0], ["Cd", "1g", 0.5, 0, 0.5], ["Sn", "1h", 0.5, 0.5, 0.5], ["Cl", "2m", 0.2707, 0, 0.835], ["Cl", "2n", 0.2529, 0.5, 0.8543], ["Cl", "4o", 0.2628, 0.2335, 0.3602]], "relaxed_in": "r²SCAN+rVV10", "before_relaxation": {"source": "a calculated one from the Alexandria database", "space_group": "P2/m", "cell": {"a": 6.473, "b": 8.598, "c": 6.74, "beta": 90.24}, "sites": [["Pb", "2i", 0, 0.2426, 0], ["Cd", "1g", 0.5, 0, 0.5], ["Sn", "1h", 0.5, 0.5, 0.5], ["Cl", "2m", 0.2495, 0, 0.8198], ["Cl", "2n", 0.2346, 0.5, 0.8348], ["Cl", "4o", 0.2796, 0.2346, 0.3439]]}}, "values": {"formation_energy_eV_per_atom": -1.326, "energy_above_hull_meV_per_atom": 68, "cohesive_energy_eV_per_atom": 3.12, "band_gap_eV": 2.95, "gap_is_direct": false, "least_direct_gap_eV": 3.22, "density_g_per_cm3": 4.39, "volume_Å3_per_atom": 29.31, "magnetic_order": "none", "formation_energy_with_spin_orbit_eV_per_atom": -1.27, "band_gap_with_spin_orbit_eV": 2.62, "least_direct_gap_with_spin_orbit_eV": 2.89, "dimensions_of_bonding": 3, "is_polar": false, "nearest_neighbours_Å": {"Cd–Cl": 2.63, "Sn–Cl": 2.8, "Pb–Cl": 2.87}, "neighbours": {"Pb": "6 Cl (2 at 2.87, 2 at 2.88 and 2 at 2.89 Å) [PbCl₆ octahedron, angles 81 to 95°]", "Cd": "6 Cl (2 at 2.63 and 4 at 2.65 Å) [CdCl₆ octahedron, angles 84 to 96°]", "Sn": "6 Cl (2 at 2.80 and 4 at 2.86 Å) [SnCl₆ octahedron, angles 76 to 104°]", "Cl1": "1 Cd at 2.63 Å and 2 Pb at 2.88 Å", "Cl2": "1 Sn at 2.80 Å and 2 Pb at 2.87 Å", "Cl3": "1 Cd at 2.65 Å, 1 Sn at 2.86 Å and 1 Pb at 2.89 Å"}, "lowest_mixture_of_other_formulas": [{"formula": "PbCl2", "space_group": "Pnma", "share_of_atoms": 0.5, "formation_energy_eV_per_atom": -1.464, "structure_is_from": "the Materials Project"}, {"formula": "CdCl2", "space_group": "R-3m", "share_of_atoms": 0.25, "formation_energy_eV_per_atom": -1.429, "structure_is_from": "the Materials Project"}, {"formula": "SnCl2", "space_group": "Pnma", "share_of_atoms": 0.25, "formation_energy_eV_per_atom": -1.218, "structure_is_from": "the Materials Project"}], "energy_above_that_mixture_meV_per_atom": 68}, "notes_on_the_results": {"notes": ["Through its 6 Cl, Pb shares edges with 2 Pb, and corners with 4 Cd and 4 Sn. Through its 6 Cl, Cd shares edges with 2 Sn, and corners with 8 Pb. Through its 6 Cl, Sn shares edges with 2 Cd, and corners with 8 Pb.", "No moments survive from a start with parallel spins.", "The band gap is indirect, from the zone-boundary point k = (0, 0.5, 0) to a point near k = (0.28, 0.5, 0.26). The least direct gap lies at a point near k = (0.22, 0.5, 0.18). Here k is in the reciprocal axes of the conventional cell."], "on_the_method": {"known_error": "On compounds with a large volume per atom in our tests, it missed measured formation enthalpies by 0.06 eV per atom and volumes by 1.7% on average. Its competing phases and elements may have used any of our builds. Put on one zero, their energies agreed within 0.13 meV per atom in nine of ten, but about one magnetic run in fifty ended in another state."}}, "run_times": {"relaxation_and_ground_state": ["The learned potential PET-MAD, first guess at the structure, which DFT may not use (12 atoms): 9 s on 4 vCPUs (AMD EPYC).", "r²SCAN+rVV10 single point, 2 runs (12 atoms): 12 s (3×3×3 k-mesh) and 24 s (36 k-points, spin-polarised) on 4 vCPUs (AMD EPYC).", "r²SCAN+rVV10 single point (12 atoms, 108 k-points): 14 s on 16 vCPUs (Intel Xeon).", "r²SCAN+rVV10 relaxation (12 atoms, 36 k-points, 5 steps): 26 s on 16 vCPUs (AMD EPYC).", "r²SCAN+rVV10 single point with band energies, 2 runs (12 atoms, 36 k-points): 6 s (bands at 45 k-points) and 17 s (bands at 90 k-points) on 16 vCPUs.", "r²SCAN+rVV10 single point with band energies (12 atoms, 36 k-points, bands at 10 k-points): 14 s on 4 vCPUs (AMD EPYC).", "r²SCAN+rVV10+SOC single point with band energies, 2 runs (12 atoms, 3×3×3 k-mesh): 10 s (bands at 16 k-points) and 14 s (with a search for the band edges over many further k-points) on 16 vCPUs (Intel Xeon).", "Together these used 27 vCPU-minutes."]}}